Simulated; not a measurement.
{"formula": "Rb2Co(SO4)2·6H2O", "space_group": "P2_1/c", "property": "magnetic ground state among collinear orders", "method": {"name": "r²SCAN+U (U = 2.3 eV on Co)", "program": "dft", "known_error": "On oxides and halides with a U in our tests, it told rightly whether a magnet has a net moment or is an antiferromagnet in 158 of 184, missed measured ordered moments by 0.3 μB on average, and gave an order to 10 of 11 that really have none. Its competing phases and elements may have used any of our builds. Put on one zero, their energies agreed within 0.13 meV per atom in nine of ten, but about one magnetic run in fifty ended in another state."}, "notes": ["The moments are spins alone, and a site's is that within a sphere whose radius is about 0.4 of its atom's shortest bond.", "In our tests on oxides, the gap in r²SCAN with a U missed measured ones by 0.5 eV on average, and was about as often too wide as too narrow."], "caution": "Some of these results are doubtful; see the notes after them.", "structure": {"cell": {"a": 6.246, "b": 12.376, "c": 9.16, "beta": 105.53}, "sites": [["Rb", "4e", 0.3434, 0.1531, 0.6322], ["Co", "2a", 0, 0, 0], ["H", "4e", 0.0175, 0.6881, 0.649], ["H", "4e", 0.078, 0.5979, 0.7738], ["H", "4e", 0.0859, 0.1256, 0.2473], ["H", "4e", 0.3169, 0.0912, 0.2194], ["H", "4e", 0.3256, 0.644, 0.5259], ["H", "4e", 0.3372, 0.5622, 0.3985], ["S", "4e", 0.2734, 0.6369, 0.0952], ["O", "4e", 0.0168, 0.1134, 0.8286], ["O", "4e", 0.0605, 0.6752, 0.121], ["O", "4e", 0.1631, 0.1123, 0.1691], ["O", "4e", 0.2306, 0.5722, 0.9549], ["O", "4e", 0.2982, 0.5681, 0.4951], ["O", "4e", 0.3935, 0.5683, 0.2247], ["O", "4e", 0.4157, 0.7312, 0.0856]], "relaxed_in": "r²SCAN+U (U = 2.3 eV on Co)", "starting_structure": "a measured one from the Crystallography Open Database"}, "values": {"magnetic_order": "ferromagnetic", "kind_of_order_is_decided_in_this_method": false, "net_moment_μB_per_formula_unit": 3.0, "magnetisation_T": 0.1, "site_moments_μB": {"Co": 2.64}}, "ground_state": {"method": "r²SCAN+U", "program": "dft", "energy_above_hull_meV_per_atom": 0}, "notes_on_the_results": {"notes": ["The lowest orders that were compared lie within 1 meV per magnetic atom of each other, so in this method the crystal would order only below about 10 K, if at all, unless other pairs of spins couple more strongly.", "The magnetic order is undecided, since the lowest states are too close to rank with confidence. One of them has opposed spins and no net moment, and the values are for another.", "This is the lowest state found from seven collinear starts. With the full k-points, and relaxed only where that promised a gain, the best other state, in which the share of Co–Co pairs that are opposed is none at 6.25 Å and all at 7.70 Å, lies within 0.1 meV per Co of it.", "The electrons with a U may settle in several states, and this is the lowest that a search found in this cell."]}}